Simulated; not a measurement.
{"formula": "Ta4WC5", "space_group": "R-3m", "property": "Bader charges", "method": {"name": "r²SCAN, with Bader's analysis of the density", "program": "our DFT code", "known_error": "In our tests on over 100 crystals, our DFT code's and VASP's mean charges of an element differed by 0.01 e in the median, and by about 0.3 e at most, in perchlorates, where our DFT code's match a calculation with all the electrons."}, "notes": ["Sites are numbered by element in the order of the structure's list, and are given only where an element's atoms differ by 0.05 e or more.", "A Bader charge is not an oxidation state: in a salt it's usually smaller, and in an alloy it also counts how the atoms share the space.", "Our own script averages the atoms' charges, and gives any maximum of the density on a bond between two like atoms of a non-metal or metalloid to those atoms.", "Electrons between the atoms, as in an electride, count as an atom's unless the density has a maximum there.", "The values leave out spin–orbit coupling."], "values": {"mean_charges_e": {"Ta": 2.01, "W": 1.7, "C": -1.95}, "charges_of_unlike_sites_e": {"C1": -2.0, "C2": -2.0, "C3": -1.86}, "mean_basin_volumes_Å3": {"Ta": 10.6, "W": 11.3, "C": 11.1}}, "structure": {"cell": {"a": 3.141, "c": 38.456}, "sites": [["Ta", "6c", 0, 0, 0.2003], ["Ta", "6c", 0, 0, 0.3993], ["W", "3a", 0, 0, 0], ["C", "3b", 0, 0, 0.5], ["C", "6c", 0, 0, 0.0992], ["C", "6c", 0, 0, 0.3011]], "relaxed_in": "r²SCAN", "starting_structure": "a calculated one from the Alexandria database"}, "ground_state": {"method": "r²SCAN", "program": "our DFT code", "energy_above_hull_meV_per_atom": 94, "magnetic_order": "none"}, "run_times": {"this_property": ["Our DFT code, r²SCAN single point with Bader charges (10 atoms, 1,024 k-points): 11 s on 4 vCPUs (AMD EPYC)."]}}